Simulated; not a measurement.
{"formula": "V2MoFe", "space_group": "Fm-3m", "property": "relaxed structure and formation energy", "method": {"name": "r²SCAN", "program": "dft", "known_error": "On magnetic metals in our tests, it missed measured formation enthalpies by 0.08 eV per atom and volumes by 2% on average. Its competing phases and elements may have used any of our builds. Put on one zero, their energies agreed within 0.13 meV per atom in nine of ten, but about one magnetic run in fifty ended in another state."}, "notes": ["A learned potential took the relaxation's first steps, and DFT finished it. No distortion of lower symmetry was looked for, except any that an order of spins or orbitals brings, so the crystal may be unstable against one.", "The hull is built from a list of measured and predicted phases of these elements, in the same method. Most of those were relaxed by a learned potential and then loosely by DFT, which in a few left the potential's cell as it was.", "In our tests the cohesive energies of 22 transition metals missed by 0.4 eV per atom on average, and a compound carries its elements' errors in proportion.", "The states at the Fermi level are averaged over about 0.1 eV.", "The formation energy is relative to bcc V, bcc Mo and ferromagnetic bcc Fe.", "Our list of phases has no other structure of this formula, so none was compared.", "r²SCAN puts the magnetic metals Cr, Fe and Co too low in energy beside many of their compounds, so one that has been made can seem unstable, most of all where that element is among its competing phases. In our tests, the formation energies of CoSb, Co₂P, Zr₂Co, HfCo₂, FeGe, FeSi and Cr₃Si lay about 0.1 to 0.2 eV per atom above measured ones, but those of Pt's alloys with Cr or Fe (CrPt₃, FePt, FePt₃ and Fe₃Pt) lay about as far below.", "r²SCAN can give a metal moments that are too large, or that the real one lacks, and can choose the wrong order."], "values": {"formation_energy_eV_per_atom": -0.091, "energy_above_hull_meV_per_atom": 32, "cohesive_energy_eV_per_atom": 5.0, "band_gap_eV": 0.0, "states_at_fermi_level_per_eV_per_atom": 0.49, "unenhanced_sommerfeld_coefficient_mJ_per_K2_per_mol_of_atoms": 1.15, "density_g_per_cm3": 7.82, "volume_Å3_per_atom": 13.48, "magnetic_order": "ferrimagnetic", "kind_of_order_is_decided_in_this_method": true, "net_moment_μB_per_formula_unit": 0.5, "dimensions_of_bonding": 3, "is_polar": false, "nearest_neighbours_Å": {"V–Fe": 2.6, "V–Mo": 2.6}, "neighbours": {"V": "4 Mo at 2.60 Å, 4 Fe at 2.60 Å and 6 V at 3.00 Å", "Mo": "8 V at 2.60 Å and 6 Fe at 3.00 Å", "Fe": "8 V at 2.60 Å and 6 Mo at 3.00 Å"}, "lowest_mixture_of_other_formulas": [{"formula": "V3Mo2", "space_group": "R-3m", "share_of_atoms": 0.625, "formation_energy_eV_per_atom": -0.121, "structure_is_by_analogy": true}, {"formula": "VFe2", "space_group": "I4/mmm", "share_of_atoms": 0.375, "formation_energy_eV_per_atom": -0.127, "structure_is_by_analogy": true}], "energy_above_that_mixture_meV_per_atom": 32}, "structure": {"cell": {"a": 5.996}, "sites": [["V", "8c", 0.25, 0.25, 0.25], ["Mo", "4a", 0, 0, 0], ["Fe", "4b", 0.5, 0.5, 0.5]], "relaxed_in": "r²SCAN", "before_relaxation": {"source": "a calculated one from the Open Quantum Materials Database", "space_group": "Fm-3m", "cell": {"a": 5.916}, "sites": [["V", "8c", 0.25, 0.25, 0.25], ["Mo", "4a", 0, 0, 0], ["Fe", "4b", 0.5, 0.5, 0.5]]}}, "notes_on_the_results": {"notes": ["The relaxed crystal is itself among the listed phases, one built by analogy with a form of V₂CrFe."]}, "run_times": {"relaxation_and_ground_state": ["The learned potential PET-OMat, first guess at the structure, which DFT may not use (4 atoms): 7 s on 4 vCPUs (AMD EPYC).", "r²SCAN single point (4 atoms, 6×6×6 k-mesh, spin-polarised): 5 s on 4 vCPUs (AMD EPYC).", "r²SCAN relaxation (4 atoms, 9×9×9 k-mesh, spin-polarised, 7 steps): 11 s on 4 vCPUs (AMD EPYC).", "r²SCAN relaxation (4 atoms, 16×16×16 k-mesh, spin-polarised, 4 steps): 9 s on 16 vCPUs (AMD EPYC).", "r²SCAN single point, 10 runs (light settings): from 5 s (4 atoms, 9×9×9 k-mesh) to 30 s (8 atoms, 432 k-points, spin-polarised) on 4 vCPUs (AMD EPYC), summing to 1.8 min.", "r²SCAN single point with band energies (4 atoms, 16×16×16 k-mesh, bands at 145 k-points, spin-polarised): 16 s on 4 vCPUs (Intel Xeon).", "Together these used 12 vCPU-minutes."]}}